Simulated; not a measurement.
{"formula": "La2RuAu", "space_group": "Amm2", "property": "plasma frequency and Fermi velocity", "method": {"name": "r²SCAN", "program": "The DFT code and BoltzTraP2 26.3.1", "known_error": "In our tests on 28 metals, its plasma frequencies missed the measured ones by 13% in the median and were mostly too high, most of all in the magnets Fe and FeSn, at 1.7 and 2.6 times the measured."}, "notes": ["BoltzTraP2 interpolated the bands from 335 irreducible k-points. The sums over the Fermi surface are at 300 K, without spin–orbit coupling. The plasma frequency is Drude's, unscreened. All electrons are taken to have one mean free path λ, which isn't calculated. Correlations that make electrons heavier are left out."], "values": {"plasma_frequency_eV": 3.54, "rms_fermi_velocity_1e5_m_per_s": 5.08, "resistivity_times_mean_free_path_1e-16_ohm_m2": 20.6, "lowest_plasma_frequency_eV": 3.49, "highest_plasma_frequency_eV": 3.57, "resistivity_times_mean_free_path_along_best_axis_1e-16_ohm_m2": 19.4, "resistivity_times_mean_free_path_along_worst_axis_1e-16_ohm_m2": 22.0}, "structure": {"cell": {"a": 4.4, "b": 4.203, "c": 11.117}, "sites": [["La", "2a", 0, 0, 0], ["La", "2b", 0.5, 0, 0.2969], ["Ru", "2a", 0, 0, 0.7882], ["Au", "2b", 0.5, 0, 0.5878]], "relaxed_in": "r²SCAN", "starting_structure": "a calculated one from the Open Quantum Materials Database"}, "ground_state": {"method": "r²SCAN", "program": "dft", "energy_above_hull_meV_per_atom": 3, "magnetic_order": "none"}, "notes_on_the_results": {"notes": ["The plasma frequency is 3.57 eV along b, 3.57 along c and 3.49 along a, with a root mean square of 3.54. On their own k-mesh, these sums have 0.48 states per eV and atom at the Fermi level.", "The resistivity times λ is 19.4 × 10⁻¹⁶ Ω m² along b, 20.7 along a and 22.0 along c, with a harmonic mean of 20.6."]}, "run_times": {"this_property": ["r²SCAN single point with band energies, 3 runs (4 atoms, 480 k-points): from 23 s (bands at 136 k-points) to 30 s (bands at 320 k-points) on 4 vCPUs (AMD EPYC), summing to 79 s.", "BoltzTraP2, band interpolation and Boltzmann transport, 2 runs (4 atoms): 4 s (3 bands, 136 irreducible k-points) and 5 s (4 bands, 335 irreducible k-points) on 4 vCPUs (AMD EPYC).", "Together these used 5.9 vCPU-minutes."]}}